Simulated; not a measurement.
{"formula": "MgZnO2", "space_group": "R-3m", "property": "point defect", "of": {"defect": "Li on Zn's site"}, "method": {"name": "r²SCAN supercell at one k-point, searched from several starting structures in PBEsol, corrected for its size, and set against HSE06's band edges", "program": "VASP 6.6.1, with our DFT code for the band edges and the permittivity, and pydefect 0.10.1 for the correction", "known_error": "Twenty-four acceptors' levels were 0.26 eV from measured ones on average, and mostly too deep, and localised holes were up to 0.8 eV too deep; formation energies were 0.5 eV off for Schottky and Frenkel pairs, nearly all in halides, and a like calculation of neutral oxygen vacancies was 0.8 eV off."}, "notes": ["Charges from +1 to −1 were calculated, in a supercell of 80 atoms whose images lie 9.9 Å apart. There, at one mean-value k-point, away from Γ, VASP relaxed nine defect structures with PBEsol, and then, with r²SCAN, the best at each charge that the defect held. A relaxation stops, often at its first step in the second functional, once it is predicted to gain under 4 meV more in the first or 8 meV in the second, and that gain is counted. One that runs out of steps may have up to 50 meV left. The size correction (after Kumagai and Oba) uses a static permittivity of 14.0 to 16.5 by axis.", "The remaining notes are on the crystal's structure and ground state.", "The gap in r²SCAN is typically 20 to 30% too narrow, by our tests."], "caution": "Some of these results are doubtful; see the notes after them.", "structure": {"cell": {"a": 3.001, "c": 14.626}, "sites": [["Mg", "3a", 0, 0, 0], ["Zn", "3b", 0, 0, 0.5], ["O", "6c", 0, 0, 0.2523]], "relaxed_in": "r²SCAN", "starting_structure": "a calculated one from the Alexandria database"}, "values": {"host_band_gap_eV": 4.47, "stable_charges": [0, -1], "further_charges_may_be_stable": true, "transition_levels": [{"charges": "0/-1", "above_valence_band_eV": 0.78, "below_conduction_band_eV": 3.69, "kind": "hole localised at the defect"}], "formation_energy_with_fermi_level_at_valence_band_top_eV": {"+1": 1.74, "0": 0.98, "-1": 1.76}, "formation_energy_with_fermi_level_in_mid_gap_eV": -0.47, "growth_for_these_energies": {"favours_the_defect": "most", "chemical_potentials_from_elements_at_0_K_eV": {"Li": -2.47, "Zn": -2.17}, "in_equilibrium_with": ["the phases into which the crystal would decompose, in its place", "O₂ gas at 1000 K and 1 bar", "solid ZnO from the Materials Project", "solid Li₁₀Zn₄O₉ from the Materials Project"]}, "unpaired_electrons": {"0": 1, "-1": 0}}, "ground_state": {"method": "r²SCAN", "program": "our DFT code", "energy_above_hull_meV_per_atom": 50, "magnetic_order": "none"}, "notes_on_the_results": {"notes": ["Aligned by the mean electrostatic potential, HSE06's valence-band top lies 0.92 eV below r²SCAN's, and its conduction-band bottom 0.19 eV above r²SCAN's, whose gap is 3.36 eV with the supercell's settings. Unless it is said below, a deep level stays put while those edges move, so its depth changes by that edge's shift.", "At the level (0/−1) the hole is localised on and around one Zn (one with 6 O neighbours). Its energy is taken from the orbital that it empties, in the distorted cell with that orbital filled, since r²SCAN would spread it out, and moves with the valence-band top from r²SCAN to HSE06. In our tests holes that spread this far over their neighbours came out 0.2 to 0.3 eV too deep in a cell of the usual size. It isn't known whether the defect can turn positive, since no starting structure put a second hole into the first one's distortion.", "At a charge of −1, it has 6 O at 2.18 Å, where Zn had 6 O at 2.14 Å. At a charge of 0 the defect has the localised hole. 30% of its orbital is on one Zn, with 55% in all on four O nearby. The Zn's 6 bonds to O, of 2.10 to 2.19 Å, change by between −0.13 and +0.02 Å.", "At a charge of +1 it or the atoms near it can rearrange, but the best such structure that was found misses being stable by 0.76 eV where it comes nearest: it has 6 O at 1.92 to 2.26 Å, where Zn had 6 O at 2.14 Å, and lies 0.3 Å off the site, and 2 O atoms have moved 0.7 Å towards the defect's site, and two O have formed a bond of 1.58 Å.", "These energies put the crystal 50 meV per atom above its competing phases of other formulas, so it is taken as level with them, which narrows the chemical potentials' range or fixes them.", "The following capture's numbers are only for information, and aren't settled, since the carrier is loosely trapped, and in GaN such a one's emission came out 0.8 eV too low. At a charge of 0 the defect can capture an electron from the conduction-band bottom, which frees 3.69 eV. The atoms then move, by 1.3 amu^½ Å in mass-weighted distance, and give 0.87 eV to phonons, so the emission peaks at 2.82 eV. Of that relaxation, 0.40 eV is the correction for the cell's size, mostly for the ions' polarisation beyond it. The motion and its forces are only those within the cell. By the forces that set off that motion, the phonons' mean energy is 65 meV, and so the Huang–Rhys factor is 13. That makes the band 0.56 eV wide at half its height in the cold, and 0.61 eV at 300 K. The two states' parabolas cross 2.3 eV up, which is the classical barrier to capture without light. Any error in HSE06's gap passes into these energies.", "By this method a hole also traps itself in the perfect crystal, by 0.42 eV, so no more than the rest of its depth binds it to the defect.", "O₂ is taken as no richer than at 1000 K and 1 bar, and all else is at 0 K. With the Fermi level less than 2.71 eV below the conduction-band bottom its energy is below zero, so it would form until it had pushed the Fermi level back. No growth is in equilibrium with so unstable a crystal. Its own atoms' chemical potentials are on average 0.05 eV higher than those that are used, and one element's may be many times that, which would shift the formation energies, but not the levels.", "Only the nearest neighbours are listed, so longer bonds may be left out. HSE06 often makes so wide a gap too narrow, by a few tenths of an eV or, in the widest, by over 2 eV, so levels may lie further from one edge or both than is given, and one just inside the true gap may be missed. The edges' error also passes into the formation energies of charged states, and of those with a shallow or localised carrier."]}, "run_times": {"this_property": ["Our DFT code, r²SCAN single point (4 atoms, 256 k-points): 5 s on 4 vCPUs (AMD EPYC).", "Our DFT code, HSE06 single point with band energies (4 atoms, 196 k-points, bands at 2 k-points): 9 s on 16 vCPUs (AMD EPYC).", "Our DFT code, r²SCAN single point with band energies (4 atoms, 500 k-points, bands at 4 k-points): 3 s on 4 vCPUs (AMD EPYC).", "Our DFT code, r²SCAN DFPT Γ-point phonons, permittivity and Born charges with their ground state (4 atoms, 256 k-points, further k-points of its own for the field's response): 10 s on 4 vCPUs (AMD EPYC).", "pydefect, finite-size charge corrections, 12 runs: 2 s each on 4 vCPUs (Intel Xeon), summing to 24 s.", "Its runs, timed or not, include those on the perfect crystal, and any on an element, but not those behind its hull of competing phases."]}}